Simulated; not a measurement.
{"formula": "Li5Mn2Fe3O10", "space_group": "P-1", "property": "refractive index and optical absorption", "method": {"name": "r²SCAN+U by independent particles, moved to HSE06's gap, without excitons, local fields, phonons or spin–orbit coupling", "program": "dft", "known_error": "We have no test on magnets, and in our tests on 54 other crystals with direct gaps over 1.2 eV, it missed the refractive index measured below the gap by 3% on average."}, "notes": ["In a magnet one shift for all transitions is crude, and those within an ion's own shell, which colour many such crystals, are missing.", "The onsets share the error of HSE06's gap. In our tests on 44 magnetic insulators of 3d metals, HSE06 missed the measured gap, mostly an edge of absorption, by 0.7 eV on average, and was usually too wide.", "The remaining notes are on the crystal's structure and ground state.", "In our tests on oxides, the gap in r²SCAN with a U missed measured ones by 0.5 eV on average, and was about as often too wide as too narrow.", "r²SCAN+U can choose the wrong magnetic order, or give one to a crystal that really has none."], "values": {"refractive_index_at_long_wavelengths": 2.13, "electronic_permittivity": 4.52, "refractive_index_at_589_nm": 2.23, "refractive_index_at_589_nm_by_polarisation": {"at 33° from b": 2.17, "at 30° from c": 2.22, "at 39° from a": 2.31}, "birefringence_at_long_wavelengths": 0.121, "birefringence_at_589_nm": 0.138, "abbe_number": null, "onset_of_direct_absorption_at_1_per_μm_eV": 2.77, "onset_above_band_gap_eV": 0.14, "onset_of_direct_absorption_at_10_per_μm_eV": 3.88, "direct_absorption_at_589_nm_per_μm": 0, "efficiency_of_an_ideal_solar_cell_0.5_μm_thick_by_direct_absorption_percent": 7.1}, "structure": {"cell": {"a": 5.042, "b": 5.233, "c": 7.746, "alpha": 105.82, "beta": 102.81, "gamma": 102.14}, "sites": [["Li", "1a", 0, 0, 0], ["Li", "2i", 0.1233, 0.2239, 0.7381], ["Li", "2i", 0.291, 0.5748, 0.0821], ["Mn", "2i", 0.4059, 0.8044, 0.8139], ["Fe", "1f", 0.5, 0, 0.5], ["Fe", "2i", 0.1908, 0.3899, 0.3879], ["O", "2i", 0.0603, 0.5971, 0.8371], ["O", "2i", 0.1707, 0.7806, 0.5624], ["O", "2i", 0.262, 0.0311, 0.2633], ["O", "2i", 0.3654, 0.1997, 0.9642], ["O", "2i", 0.4543, 0.3739, 0.6324]], "relaxed_in": "r²SCAN+U (U = 1.7 eV on Mn and 2.5 eV on Fe)", "starting_structure": "a calculated one from the Materials Project"}, "ground_state": {"method": "r²SCAN+U", "program": "dft", "energy_above_hull_meV_per_atom": 40, "magnetic_order": "antiferromagnetic"}, "notes_on_the_results": {"notes": ["Every transition is moved up by 1.04 eV, which makes the least direct gap 2.69 eV, as in HSE06. The band gap in HSE06 is 2.64 eV, and without phonons nothing is absorbed between the two.", "The transition across r²SCAN+U's least direct gap is forbidden or nearly so: its Kane energy 2|p|²/m is under 0.01 eV. No transition at that point up to 3.0 eV higher has a mean Kane energy of 1 eV.", "Some polarisation reaches 1 per μm at 2.75 eV, and at 3.00 eV all of them do, a spread of 0.25 eV. The first polarisation lies at 50° from a and the last at 42° from c, 82° apart.", "Up to 10 eV, the mean ε₂, smoothed by 0.1 eV, has peaks of 0.64 at 3.1 eV, 3.6 at 4.1 eV, 5.4 at 5.8 eV and 3.1 at 8.3 eV.", "The mean index rises by 0.1038 from 656 to 486 nm, for an Abbe number of 11.9, which doesn't count, since the crystal absorbs at or near those wavelengths.", "Sunlight (AM1.5G) offers 4.7 mA/cm² above the band gap of 2.64 eV, of which a film 500 nm thick on a mirror, with no reflection at its front, absorbs 3.3 by direct transitions. With only the radiative loss of a perfect absorber with that gap, a film's efficiency would be 7.1%."]}, "run_times": {"this_property": ["HSE06 single point with band energies (40 atoms, 24 k-points, bands at 6 k-points, spin-polarised): 72 s on 16 vCPUs (AMD EPYC).", "r²SCAN+U single point with independent-particle optics (40 atoms, 144 k-points, 36-point k-mesh for the optics, 296 bands, k·p interpolation between the k-points, spin-polarised): 5.8 min on 16 vCPUs (Intel Xeon).", "r²SCAN+U single point with independent-particle optics (40 atoms, 144 k-points, 1 k-point for the optics, 102 empty bands, spin-polarised): 5.1 min on 16 vCPUs (Intel Xeon).", "Together these used 3.2 vCPU-hours."]}}